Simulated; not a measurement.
{"formula": "NaBiWO4(SO4)", "space_group": "I-4", "property": "band gap", "method": {"name": "HSE06, without phonons or spin–orbit coupling, but for the values that name the coupling", "program": "dft"}, "notes": ["The change that spin–orbit coupling makes to the gap is from HSE06 made self-consistent with it.", "Coordinates of k are in the reciprocal axes of the conventional cell."], "values": {"band_gap_eV": 5.21, "gap_type": "indirect, but nearly direct", "valence_top_at": "zone-boundary point k = (0.5, 0, 0.5)", "conduction_bottom_at": "Γ", "least_direct_gap_eV": 5.23, "least_direct_gap_at": "zone-boundary point k = (0.5, 0, 0.5)", "band_gap_with_spin_orbit_eV": 4.18, "gap_type_with_spin_orbit": "indirect", "least_direct_gap_with_spin_orbit_eV": 4.29}, "structure": {"cell": {"a": 5.109, "c": 11.637}, "sites": [["Na", "2a", 0, 0, 0], ["Bi", "2c", 0, 0.5, 0.25], ["W", "2b", 0, 0, 0.5], ["S", "2d", 0, 0.5, 0.75], ["O", "8g", 0.1296, 0.2624, 0.4165], ["O", "8g", 0.133, 0.7001, 0.8224]], "relaxed_in": "r²SCAN", "starting_structure": "a calculated one from the Open Quantum Materials Database"}, "ground_state": {"method": "r²SCAN", "program": "dft", "energy_above_hull_meV_per_atom": 20, "band_gap_eV": 4.32, "band_gap_with_spin_orbit_eV": 3.35, "magnetic_order": "none"}, "notes_on_the_results": {"on_the_method": {"known_error": "In our tests on 35 oxides of early transition metals to which it gave over 4 eV, HSE06's gap was always wider than the measured one, mostly an edge of absorption, by 1.0 eV on average."}}, "run_times": {"this_property": ["HSE06 single point with band energies, 2 runs (12 atoms, 32 k-points): 15 s (bands at 2 k-points) and 19 s (bands at 3 k-points) on 16 vCPUs (Intel Xeon).", "HSE06+SOC single point with band energies (12 atoms, 32 k-points, bands at 2 k-points): 90 s on 16 vCPUs (AMD EPYC).", "Together these used 33 vCPU-minutes."]}}